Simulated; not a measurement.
{"formula": "Li2YUF8", "space_group": "I-4", "property": "electric field gradients and quadrupole couplings", "method": {"name": "r²SCAN+U (U = 1 eV on uranium)", "program": "dft", "known_error": "In our tests on 74 crystals, none a known magnet or with a U, 83 quadrupole couplings lay typically 10% from the measured ones, but small ones can be far off, and in four salts with nearly degenerate d orbitals Fe's Mössbauer splittings were mostly 1.6 to 3 times too large."}, "notes": ["The gradients are for atoms at rest. Vzz is the tensor's principal value of largest size. A coupling is the size of eQVzz/h, for the isotope's tabulated quadrupole moment Q (Stone, IAEA, INDC(NDS)-0833, 2021). A site's number counts its element's sites in the structure's order.", "Spin–orbit coupling is left out, which can move the gradients at and beside U. In our tests it moved some heavy elements' by next to nothing, and Bi's in Bi₂Se₃ by over half.", "The gradients are those of the magnetic state, whose order, uneven filling of the orbitals or slight distortion can give a site a gradient or an asymmetry that the structure's symmetry forbids. Where it makes a site's atoms differ, the largest is given. An NQR line leaves out the hyperfine field of that order, which would split it.", "The remaining notes are on the crystal's structure and ground state.", "The ground state's moments on uranium are the spins alone, without the orbital moments that spin–orbit coupling brings. The real moments on uranium, and their order, may be quite different, or they may vanish.", "In our tests on UO₂, CeO₂ and CeF₃, the gap in r²SCAN+U was about 1 to 3 eV too narrow (against the measured gaps in Chen and Kaltsoyannis, J. Phys. Chem. C 126, 11426, 2022; Lukens et al., Chemical Science, 2023; and Itoh et al., Journal of Luminescence, 2009).", "With spin–orbit coupling a gap in r²SCAN+U is usually too narrow, so it needn't be nearer the real one than the gap without.", "r²SCAN+U can choose the wrong magnetic order, or give one to a crystal that really has none."], "caution": "The crystal's structure or ground state is in some doubt; see the notes after the results.", "structure": {"cell": {"a": 5.241, "c": 11.182}, "sites": [["Li", "2a", 0, 0, 0], ["Li", "2c", 0, 0.5, 0.25], ["Y", "2b", 0, 0, 0.5], ["U", "2d", 0, 0.5, 0.75], ["F", "8g", 0.146, 0.2237, 0.336], ["F", "8g", 0.1697, 0.7238, 0.9248]], "relaxed_in": "r²SCAN+U (U = 1 eV on uranium)", "starting_structure": "a calculated one from the Alexandria database"}, "values": {"sites": {"Li1": {"Vzz_1e21_V_per_m2": 0.146, "asymmetry": 0.0, "Vzz_axis": "along c", "isotope": "7Li", "quadrupole_coupling_size_MHz": 0.141, "highest_NQR_line_MHz": 0.071}, "Li2": {"Vzz_1e21_V_per_m2": 0.043, "asymmetry": 0.0, "Vzz_axis": "along c", "isotope": "7Li", "quadrupole_coupling_size_MHz": 0.041, "highest_NQR_line_MHz": 0.021}, "Y": {"Vzz_1e21_V_per_m2": -2.55, "asymmetry": 0.0}, "U": {"Vzz_1e21_V_per_m2": null}, "F1": {"Vzz_1e21_V_per_m2": -2.71, "asymmetry": 0.38}, "F2": {"Vzz_1e21_V_per_m2": -3.12, "asymmetry": 0.37}}}, "ground_state": {"method": "r²SCAN+U", "program": "dft", "energy_above_hull_meV_per_atom": 35, "magnetic_order": "ferromagnetic", "kind_of_order_is_decided_in_this_method": false}, "notes_on_the_results": {"notes": ["In 10²¹ V/m², Vzz comes out as −19.9 (asymmetry 0.00) at U. That isn't given as a value, since the f shell may be partly filled, and this calculation can't be relied on for which of its orbitals are filled.", "The remaining notes are on the crystal's structure and ground state.", "The magnetic order is undecided, since the lowest states are too close to rank with confidence.", "The gap depends on the order: in r²SCAN+U and on the same k-points, another state, with opposed spins and no net moment, has a gap that is 0.08 eV wider.", "The electrons with a U may settle in several states, and this is the lowest that a search found in this cell."]}, "run_times": {"this_property": ["r²SCAN+U single point with electric field gradients (12 atoms, 256 k-points, spin-polarised): 68 s on 4 vCPUs (Intel Xeon)."]}}